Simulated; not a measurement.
{"formula": "Na5CeO4", "space_group": "C2/m", "property": "electric field gradients and quadrupole couplings", "method": {"name": "r²SCAN+U (U = 1 eV on Ce)", "program": "dft", "known_error": "In our tests on 74 crystals, none a known magnet or with a U, 83 quadrupole couplings lay typically 10% from the measured ones, but small ones can be far off, and in four salts with nearly degenerate d orbitals Fe's Mössbauer splittings were mostly 1.6 to 3 times too large."}, "notes": ["The gradients are for atoms at rest. Vzz is the tensor's principal value of largest size. A coupling is the size of eQVzz/h, for the isotope's tabulated quadrupole moment Q (Stone, IAEA, INDC(NDS)-0833, 2021). A site's number counts its element's sites in the structure's order.", "Spin–orbit coupling is left out, which can move the gradients at and beside Ce. In our tests it moved some heavy elements' by next to nothing, and Bi's in Bi₂Se₃ by over half."], "caution": "Some of these results are doubtful; see the notes after them.", "values": {"sites": {"Na1": {"Vzz_1e21_V_per_m2": 2.16, "asymmetry": 0.04, "Vzz_axis": "at 89° to its shortest bond (to O)", "isotope": "23Na", "quadrupole_coupling_size_MHz": 5.43, "highest_NQR_line_MHz": 2.71}, "Na2": {"Vzz_1e21_V_per_m2": -1.07, "asymmetry": 0.78, "Vzz_axis": "along a (towards a neighbouring O)", "isotope": "23Na", "quadrupole_coupling_size_MHz": 2.7, "highest_NQR_line_MHz": 1.48}, "Na3": {"Vzz_1e21_V_per_m2": 0.77, "asymmetry": 0.48, "Vzz_axis": "at 63° to its shortest bond (to O)", "isotope": "23Na", "quadrupole_coupling_size_MHz": 1.95, "highest_NQR_line_MHz": 1.01}, "Ce": {"Vzz_1e21_V_per_m2": null}, "O1": {"Vzz_1e21_V_per_m2": 1.19, "asymmetry": 0.67, "isotope": "17O", "quadrupole_coupling_size_MHz": 0.738, "highest_NQR_line_MHz": 0.206}, "O2": {"Vzz_1e21_V_per_m2": 1.04, "asymmetry": 0.81, "isotope": "17O", "quadrupole_coupling_size_MHz": 0.646, "highest_NQR_line_MHz": 0.176}}}, "structure": {"cell": {"a": 14.406, "b": 3.517, "c": 6.827, "beta": 99.67}, "sites": [["Na", "2a", 0, 0, 0], ["Na", "4i", 0.3222, 0, 0.6344], ["Na", "4i", 0.3404, 0, 0.2055], ["Ce", "2c", 0, 0, 0.5], ["O", "4i", 0.1534, 0, 0.5741], ["O", "4i", 0.4941, 0, 0.7265]], "relaxed_in": "r²SCAN+U (U = 1 eV on Ce)", "starting_structure": "a calculated one from the Alexandria database"}, "ground_state": {"method": "r²SCAN+U", "program": "dft", "energy_above_hull_meV_per_atom": 28, "magnetic_order": "none"}, "notes_on_the_results": {"notes": ["In 10²¹ V/m², Vzz comes out as +14.3 (asymmetry 0.79) at Ce. That isn't given as a value, since the f shell may be partly filled, and this calculation can't be relied on for which of its orbitals are filled.", "At O1 and O2, a coarser mesh of k-points may change the gradient by up to a quarter, or by 0.04 × 10²¹ V/m² where it is small.", "Where the asymmetry is near 1, Vzz's sign and axis say little.", "The remaining notes are on the crystal's structure and ground state.", "The crystal comes out as a metal with its U, which suits insulators: a U favours moments, and an order of charges or orbitals that would open a gap can be missed."]}, "run_times": {"this_property": ["r²SCAN+U single point with electric field gradients, 2 runs (10 atoms): 37 s (1,250 k-points) and 72 s (2,592 k-points) on 16 vCPUs (Intel Xeon)."]}}